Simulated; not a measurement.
{"formula": "BaLaCuCmO5", "space_group": "Cmmm", "property": "band gap", "method": {"name": "HSE06, without phonons or spin–orbit coupling", "program": "dft", "known_error": "We have no test on such magnets, and in our tests on four magnetic dioxides of actinides HSE06 missed the measured gap by 0.3 eV on average."}, "notes": ["Whether the gap is direct is judged in the zone of the magnetic cell, which is twice as large as the crystal's primitive cell and folds its bands.", "Excitations within a partly filled d shell can absorb light far below this gap.", "HSE06 with spin–orbit coupling isn't set up here for magnets.", "The remaining notes are on the crystal's structure and ground state.", "Nearly all the compounds of Cm from which the hull is built are copies of like elements' compounds, so a missing competing phase is likelier than usual.", "r²SCAN binds monovalent Cu in oxides too weakly against divalent Cu and the metal, by about 0.1 eV for each Cu atom in our test against measurement. So it makes Cu₂O unstable against CuO and Cu, though the real one is stable.", "r²SCAN can choose the wrong magnetic order, or give one to a crystal that really has none."], "caution": "The crystal's structure or ground state is in some doubt; see the notes after the results.", "structure": {"cell": {"a": 9.491, "b": 9.61, "c": 5.835}, "sites": [["Ba", "4e", 0.25, 0.25, 0], ["La", "4j", 0, 0.1742, 0.5], ["Cu", "2a", 0, 0, 0], ["Cu", "2b", 0.5, 0, 0], ["Cm", "4h", 0.3272, 0, 0.5], ["O", "4f", 0.25, 0.25, 0.5], ["O", "8n", 0, 0.3635, 0.2414], ["O", "8o", 0.1432, 0, 0.2388]], "relaxed_in": "r²SCAN", "starting_structure": "a guess, made by putting other elements into another crystal's structure, with its cell estimated from like compounds, by learned potentials and a fit to DFT's volumes"}, "values": {"band_gap_eV": 3.3, "gap_type": "indirect", "least_direct_gap_eV": 3.35, "band_gap_with_spin_orbit_eV": null}, "ground_state": {"method": "r²SCAN", "program": "dft", "energy_above_hull_meV_per_atom": 5, "band_gap_eV": 1.26, "magnetic_order": "antiferromagnetic", "kind_of_order_is_decided_in_this_method": false}, "notes_on_the_results": {"notes": ["The remaining notes are on the crystal's structure and ground state.", "The magnetic order is undecided, since the lowest states are too close to rank with confidence.", "A further run with spin–orbit coupling ended with markedly other moments than the ground state's, which may or may not be the coupling's doing."]}, "run_times": {"this_property": ["HSE06 single point with band energies (36 atoms, 18 k-points, bands at 7 k-points, spin-polarised): 20 min on 32 vCPUs (Intel Xeon)."]}}